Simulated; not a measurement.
{"formula": "Mn2RhN", "space_group": "R-3m", "property": "plasma frequency and Fermi velocity", "method": {"name": "r²SCAN", "program": "The DFT code and BoltzTraP2 26.3.1", "known_error": "In our tests on 28 metals, its plasma frequencies missed the measured ones by 13% in the median and were mostly too high, most of all in the magnets Fe and FeSn, at 1.7 and 2.6 times the measured."}, "notes": ["BoltzTraP2 interpolated the bands from 4288 irreducible k-points. The sums over the Fermi surface are at 300 K, without spin–orbit coupling, averaged over magnetic domains. The plasma frequency is Drude's, unscreened. All electrons are taken to have one mean free path λ, which isn't calculated. Correlations that make electrons heavier are left out.", "These are the figures of the magnetic order that is given, and can change much with that order.", "The remaining notes are on the crystal's structure and ground state.", "r²SCAN can give a metal moments that are too large, or that the real one lacks, and can choose the wrong order.", "r²SCAN's large moments on Mn made several metals' volumes over 5% too large in our tests."], "caution": "The crystal's structure or ground state is in some doubt; see the notes after the results.", "values": {"plasma_frequency_eV": 4.02, "rms_fermi_velocity_1e5_m_per_s": 3.8, "resistivity_times_mean_free_path_1e-16_ohm_m2": 12.5, "lowest_plasma_frequency_eV": 3.49, "highest_plasma_frequency_eV": 4.26, "resistivity_times_mean_free_path_along_best_axis_1e-16_ohm_m2": 11.6, "resistivity_times_mean_free_path_along_worst_axis_1e-16_ohm_m2": 14.6}, "structure": {"cell": {"a": 2.858, "c": 19.654}, "sites": [["Mn", "6c", 0, 0, 0.2278], ["Rh", "3a", 0, 0, 0], ["N", "3b", 0, 0, 0.5]], "relaxed_in": "r²SCAN", "starting_structure": "a calculated one from the Alexandria database"}, "ground_state": {"method": "r²SCAN", "program": "dft", "energy_above_hull_meV_per_atom": 44, "magnetic_order": "antiferromagnetic"}, "notes_on_the_results": {"notes": ["The plasma frequency is 4.26 eV in the ab plane and 3.49 along c, with a root mean square of 4.02. On their own k-mesh, these sums have 0.50 states per eV and atom at the Fermi level.", "The resistivity times λ is 11.6 × 10⁻¹⁶ Ω m² in the ab plane and 14.6 along c, with a harmonic mean of 12.5.", "The remaining notes are on the crystal's structure and ground state.", "In its magnetic order, a distortion strains the crystal by up to 1.5% and shifts atoms by up to 0.03 Å, which is averaged out in the structure that is given."]}, "run_times": {"this_property": ["r²SCAN single point with band energies, 13 runs (8 atoms, 968 k-points, spin-polarised): from 9 s (bands at 216 k-points) to 24 s (bands at 714 k-points) on 16 vCPUs, summing to 3.8 min.", "BoltzTraP2, band interpolation and Boltzmann transport, 3 runs (8 atoms, 14 bands): from 7 s (216 irreducible k-points) to 21 s (1,541 irreducible k-points) on 4 vCPUs (AMD EPYC), summing to 36 s.", "BoltzTraP2, band interpolation and Boltzmann transport (8 atoms, 14 bands, 4,288 irreducible k-points): 45 s on 32 vCPUs (AMD EPYC).", "Together these used 87 vCPU-minutes."]}}